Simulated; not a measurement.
{"material": "amorphous Ge₂₅In₁₃Se₆₂", "family": "selector and phase-change alloys", "design": {"base": "Se", "second": "Ge", "second_percent": 25, "third": "In", "third_percent": 13, "fourth": null, "fourth_percent": 0}, "nominal_atomic_percent": {"Ge": 25.0, "In": 13.0, "Se": 62.0}, "method": "One cell of this glass, which learned potentials quenched from the melt and DFT then relaxed. One cell's values scatter about the glass's. The melts were cooled under a load, which was chosen to bring six trial glasses near their measured densities. So fast a quench leaves more disorder than a real glass has, and the composition may really crystallise or unmix. VASP then calculated the cells in r²SCAN+rVV10 at one k-point, without spin. A cell counts as relaxed if no force is over 0.15 eV/Å. A learned potential proposes how the ions follow a strain or a field, and directions in which it slides are pinned. That can leave one cell's modulus a fifth too high. The moduli are Voigt's averages, an upper bound. Neighbours are counted within 0.4 Å of the sum of their covalent radii but not across four-membered rings, and their means are over the atoms. The mean bond length averages each kind of bond's median. The formation energy is from the elements' crystals and molecules, whose runs had their own cutoff and k-meshes, with no correction. The electrons' responses are plain r²SCAN's. The spectrum is of independent electrons on a finer mesh, with the empty bands raised by HSE06's shift. Tauc's line is fitted where α is 100,000 to 400,000 per cm. The index is at 1550 nm, from that spectrum alone. The index leaves out the defects' absorption, below the Tauc gap or under 0.25 eV in r²SCAN. A nearly gapless cell's index can be a fifth from the others'.", "check_against_measurements": {"summary": "Against measurements on chalcogenide films and glasses, this method's mean error, and its root-mean-square error in a change, were: density 3% low and 4% (32 cases, and 1 with no value); Young's modulus 14% low and 20% (32 cases); index 7% high and 11% (18 cases); dielectric constant κ 4% high and 24% (8 cases, and 2 with no value); Tauc gap 22% low and 29% (27 cases). Over amorphous materials of all sorts, they were 1% high and 2% for 50 bond lengths, and 1% high and 13% for 53 coordination numbers. Between like materials the Tauc gap did no better than predicting no change. There were too few cases to judge dielectric constant κ. No formation energy or thermal conductivity was compared.", "properties": {"density": {"bar": "met", "least_change_taken_as_resolved": "10%"}, "Young's modulus": {"bar": "missed, with an error in a change of 20%, against a bar of 13% and 44% for predicting no change", "least_change_taken_as_resolved": "22%"}, "refractive index": {"bar": "missed, with an error in a change of 11%, against a bar of 3.5% and 22% for predicting no change", "least_change_taken_as_resolved": "13%"}, "mean bond length": {"bar": "missed, with an error in a change of 2.7% among films, against a bar of 2% and 22% for predicting no change", "least_change_taken_as_resolved": "4%"}, "mean coordination number": {"bar": "missed, with an error in a change of 13% (15% among films), against a bar of 10% and 69% for predicting no change", "least_change_taken_as_resolved": "17%"}}, "failed": {"Tauc gap, between like materials": "an error in a change of 29%, against a bar of 9% and 24% for predicting no change"}}, "atoms_in_the_cell": {"Ge": 25, "In": 14, "Se": 63}, "density_g_per_cm3": 4.752, "youngs_modulus_gpa": 22.013, "mean_coordination": 2.941, "mean_bond_length_angstrom": 2.518, "formation_energy_ev_per_atom": -0.318, "static_dielectric_constant": 13.233, "refractive_index": 2.7, "tauc_gap_ev": 1.411, "bulk_modulus_gpa": 15.907, "shear_modulus_gpa": 8.671, "electronic_dielectric_constant": 7.05, "hse06_gap_between_levels_at_gamma_ev": 1.499, "failures": [], "structure_from_the_learned_potential": {"cubic_cell_side_angstrom": 14.188, "positions_angstrom": {"Ge": [[9.316, 11.046, 12.635], [2.313, 4.012, 2.993], [10.445, 1.012, 14.05], [2.87, 0.545, 8.704], [13.256, 6.808, 11.218], [9.914, 1.508, 10.497], [5.046, 11.672, 5.567], [3.887, 3.253, 10.721], [8.096, 7.163, 3.211], [2.029, 5.637, 6.011], [6.322, 0.658, 10.14], [0.463, 12.837, 9.057], [5.033, 0.026, 3.643], [13.145, 4.713, 5.829], [9.849, 2.949, 2.341], [2.589, 2.823, 14.047], [13.799, 9.691, 10.755], [13.483, 10.322, 4.092], [8.965, 12.227, 9.079], [10.705, 11.797, 5.945], [0.948, 5.739, 14.033], [2.642, 11.542, 12.139], [4.966, 9.063, 7.402], [4.437, 12.559, 0.499], [12.306, 13.494, 8.959]], "In": [[13.562, 8.991, 0.061], [6.881, 8.873, 10.724], [7.713, 5.544, 0.473], [4.74, 6.188, 12.791], [6.774, 3.334, 3.829], [6.766, 9.308, 0.061], [2.224, 10.904, 2.367], [11.341, 4.654, 9.01], [10.831, 7.75, 5.531], [11.783, 13.8, 2.752], [9.6, 4.432, 5.844], [1.054, 7.493, 3.008], [13.47, 2.205, 1.028], [5.477, 3.239, 7.154]], "Se": [[3.234, 6.453, 4.178], [8.407, 2.196, 5.511], [4.816, 8.824, 12.463], [2.971, 5.351, 11.166], [0.099, 5.171, 2.163], [7.229, 5.695, 4.889], [12.502, 14.013, 0.077], [10.217, 11.934, 3.7], [8.953, 0.38, 12.341], [7.397, 11.585, 10.689], [8.742, 8.542, 12.503], [6.79, 7.901, 8.348], [9.385, 3.769, 10.435], [3.225, 12.863, 4.458], [12.327, 9.93, 6.237], [5.188, 9.369, 5.024], [7.097, 5.447, 12.245], [12.252, 1.267, 10.277], [13.586, 4.778, 10.166], [1.127, 7.974, 11.334], [2.037, 12.622, 0.209], [0.457, 3.364, 13.088], [12.547, 8.758, 2.581], [2.336, 2.806, 8.942], [8.693, 11.095, 7.034], [5.415, 0.34, 1.324], [4.968, 12.373, 12.428], [1.853, 13.774, 10.778], [3.703, 4.757, 0.728], [12.544, 1.989, 3.462], [10.974, 3.301, 14.185], [11.526, 5.488, 4.199], [8.019, 11.457, 0.498], [5.085, 0.329, 7.935], [1.467, 9.562, 4.671], [6.789, 13.117, 4.83], [13.233, 10.999, 12.642], [11.895, 3.083, 6.998], [4.773, 11.373, 7.923], [6.156, 7.385, 1.812], [1.41, 13.79, 7.124], [9.765, 6.493, 1.701], [8.614, 0.465, 8.703], [0.759, 10.536, 8.856], [8.819, 8.971, 4.467], [14.087, 12.442, 3.365], [3.487, 5.789, 7.856], [7.289, 3.166, 1.335], [9.301, 0.493, 1.844], [6.152, 3.194, 10.022], [11.731, 13.82, 6.654], [1.859, 8.674, 0.799], [11.096, 11.785, 9.977], [11.935, 8.385, 10.045], [1.013, 3.514, 5.418], [1.854, 1.592, 1.73], [14.154, 6.72, 6.643], [4.839, 10.74, 1.931], [12.549, 6.645, 13.501], [2.934, 8.077, 8.144], [9.907, 6.421, 7.659], [3.961, 1.674, 12.516], [4.491, 2.21, 4.406]]}}, "structure_relaxed_by_dft": {"cubic_cell_side_angstrom": 14.317, "positions_angstrom": {"Ge": [[9.205, 11.378, 12.757], [2.227, 4.172, 3.222], [10.547, 1.152, 14.049], [2.8, 0.555, 8.839], [13.371, 6.885, 11.36], [9.928, 1.597, 10.464], [5.074, 11.761, 5.754], [3.889, 3.276, 10.812], [8.331, 7.168, 3.194], [2.309, 5.767, 6.478], [6.326, 0.531, 10.277], [0.382, 12.948, 9.204], [5.035, 0.069, 3.879], [13.264, 4.662, 5.572], [10.138, 2.769, 2.566], [2.549, 2.946, 14.218], [13.936, 9.801, 10.978], [13.592, 10.526, 4.208], [8.963, 12.349, 9.227], [10.764, 12.014, 5.984], [0.949, 5.83, 14.196], [2.691, 11.648, 12.345], [5.21, 9.143, 7.598], [4.467, 12.69, 0.624], [12.343, 13.598, 9.03]], "In": [[13.697, 9.011, 0.145], [6.957, 8.322, 11.143], [7.751, 5.64, 0.39], [4.591, 6.205, 12.96], [6.914, 3.309, 3.552], [6.76, 9.467, 0.168], [2.192, 10.873, 2.384], [11.466, 4.792, 8.949], [11.3, 7.603, 5.445], [11.77, 13.789, 2.526], [9.738, 4.378, 5.768], [0.769, 7.48, 3.421], [13.533, 2.307, 0.949], [5.967, 3.137, 7.298]], "Se": [[3.088, 6.524, 4.266], [8.808, 2.066, 4.962], [4.801, 8.852, 12.686], [3.091, 5.454, 11.016], [0.069, 5.159, 2.143], [7.389, 5.604, 4.776], [12.581, 14.206, 14.227], [10.152, 12.141, 3.759], [8.995, 0.55, 12.364], [7.419, 11.636, 10.791], [8.864, 8.834, 12.843], [7.178, 8.221, 8.562], [9.471, 3.866, 10.369], [3.273, 12.97, 4.637], [12.408, 10.252, 6.301], [5.418, 9.461, 5.221], [7.053, 5.716, 12.205], [12.268, 1.324, 10.23], [13.73, 4.963, 10.132], [1.125, 8.06, 11.576], [2.067, 12.678, 0.298], [0.507, 3.512, 13.129], [12.658, 8.855, 2.734], [2.286, 2.812, 9.086], [8.825, 11.228, 7.146], [5.298, 0.384, 1.531], [5.001, 12.516, 12.67], [1.8, 13.912, 10.914], [3.674, 4.915, 0.771], [12.444, 1.84, 3.39], [11.207, 3.386, 14.202], [11.549, 5.225, 3.942], [7.864, 11.754, 0.479], [5.001, 0.303, 8.061], [1.465, 9.818, 4.794], [6.789, 13.285, 5.08], [13.408, 11.101, 12.886], [12.061, 3.159, 7.001], [4.752, 11.429, 8.104], [6.306, 7.481, 1.899], [1.305, 13.94, 7.27], [9.881, 6.57, 1.54], [8.552, 0.474, 8.758], [0.786, 10.638, 9.095], [9.134, 8.837, 4.597], [14.124, 12.559, 3.232], [4.674, 5.739, 7.425], [7.197, 3.223, 1.009], [9.333, 0.48, 1.648], [6.181, 3.081, 10.2], [11.752, 14.031, 6.749], [1.782, 8.58, 1.06], [11.109, 11.979, 10.169], [12.037, 8.517, 10.28], [0.913, 3.397, 5.302], [1.742, 1.698, 1.739], [13.841, 6.943, 6.124], [4.834, 10.83, 2.032], [12.68, 6.659, 13.664], [3.432, 7.669, 8.248], [9.985, 6.421, 7.53], [3.976, 1.806, 12.714], [4.659, 2.317, 4.559]]}}, "run_times": ["melt and quench on a learned NEP in LAMMPS, and an anneal on PET-MAD-S 1.6, 6 runs (96 to 102 atoms): 1,368 to 1,522 s each on 4 vCPUs (AMD EPYC).", "r²SCAN+rVV10 relaxation in VASP, 6 runs (96 to 102 atoms): 329 to 2,188 s each on 16 vCPUs (AMD EPYC, Intel Xeon).", "r²SCAN response to a field in VASP, 4 runs (96 to 102 atoms): 944 to 1,991 s each on 16 vCPUs (AMD EPYC, Intel Xeon).", "r²SCAN+rVV10 force constants in VASP, 4 runs (96 to 102 atoms): 372 to 718 s each on 16 vCPUs (AMD EPYC, Intel Xeon).", "r²SCAN+rVV10 elastic constants in VASP, 6 runs (96 to 102 atoms): 702 to 1,412 s each on 16 vCPUs (AMD EPYC, Intel Xeon).", "HSE06 levels in VASP, 4 runs (96 to 102 atoms): 135 to 265 s each on 16 vCPUs (AMD EPYC, Intel Xeon).", "r²SCAN optical spectrum in VASP, 4 runs (96 to 102 atoms): 388 to 986 s each on 16 vCPUs (AMD EPYC, Intel Xeon)."]}